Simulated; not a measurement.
{"fragment": "H", "formula": "H", "face": "tetragonal WSi₂(112)", "about": "Part of a network of reactions for the thermal atomic layer deposition of WSi2 on itself. The slab was cut from the crystal at rev-vdW-DF2's lattice (a = 3.226, c = 7.858 Å), and is 8.4 Å thick, with its lowest 57% of atoms held and Si outermost. In rev-vdW-DF2 it had the lowest surface energy of 19 endings of 9 low-index faces that aren't polar, each in its smallest cell, at chemical potentials midway between those of the film's equilibria with its two neighbouring solids. In rev-vdW-DF2's tests of this slab with Cl, CO and an adatom, a finer k-mesh than the energies' moved an energy of adsorption by up to 0.005 eV (0.3%), a wider cell (where the site was the same) by 0.04 eV (2.4%), and more held layers by 0.09 eV (5.5%), where the percentages are of those energies' mean size. Its outer atoms shift off their symmetric places, in patterns that lie within 0.02 eV a cell of one another. The film is taken to be this form of the crystal, though it may grow in another, or be amorphous.", "method": "Plane-wave PAW DFT. rev-vdW-DF2 made the structures and vibrations, from starts that learned potentials proposed, and r²SCAN+rVV10, optB88-vdW and RPBE are single points on those structures. optB88-vdW is close kin to rev-vdW-DF2, so their agreement shows little, and RPBE has no dispersion, so it binds large fragments too weakly. A star marks what is adsorbed. Each fragment is alone in its cell on a clean face, where a film that grows is crowded and rough. Energies are electronic, with no zero-point energy unless they say so. The slab is W24Si60, with its lowest 48 atoms held, in a cell of 1.24 nm² by 22.5 Å, with a dipole correction. Its k-mesh is 2×2 shifted for structures and 3×3 for energies, which are extrapolated from a Gaussian smearing of 0.2 eV. Each energy had a search for lower electronic states. rev-vdW-DF2's also tested for a magnet, and the other methods have spin only where it found one. Free molecules and solids were relaxed in rev-vdW-DF2 too, in cells and meshes of their own, and each method has one cutoff for them and the slab. Atoms count as bonded within 1.22 times the sum of their covalent radii plus 0.1 Å, and hollows of different stacking aren't told apart. Wavenumbers are with the slab held still, so by the reduced mass the stretch of a bond to one of its atoms is too low, by up to about half where that atom is much the lighter.", "search": "The learned potential PET-MAD relaxed 32 starts, which were made by docking it at random sites. Another learned potential relaxed 48 more starts. DFT relaxed 2 of the proposed structures.", "known_errors": ["Against 9 binding energies of H, O and small molecules on Ru, Rh and Ir, derived from measurements, the mean absolute error was 0.33 eV (29% of the mean size) in rev-vdW-DF2, 0.49 (43%) in r²SCAN+rVV10, 0.33 (29%) in optB88-vdW and 0.29 (25%) in RPBE. In rev-vdW-DF2, all of them were too strong. RPBE's error is mostly that of NH₃ and two alkanes, which it binds too weakly or not at all. In rev-vdW-DF2, 7 differences between them of over 0.2 eV (0.61 on average) were 25% off, and 100% had the right sign. So rev-vdW-DF2 missed our pass mark (0.2 eV and 25%, with differences under 50% off and 85% right in sign). Trends between faces are barely tested. No measured case had a halogen, a precursor or a large ligand, or was on Mo or a compound.", "A random 75 early fragments were searched again, about three times as hard and from another seed. In rev-vdW-DF2 that found a state over 0.1 eV lower (3% of a mean formation energy) in 6 of them, by at most 0.8 eV. The larger ones among them had had about 50 to 65 starts on PET-MAD, where later ones have 112."], "formation_energy_eV": {"reaction": "0.5 H2(g) → H*", "rev-vdW-DF2": -0.57, "r²SCAN+rVV10": -0.68, "optB88-vdW": -0.58, "RPBE": -0.52, "range": "0.16 eV, 27% of their mean size (0.11 eV without RPBE)", "signs": "agree"}, "in_rev-vdW-DF2": {"bonded": "H to 1 Si", "bonds_to_the_slab_Å": {"H1–Si(s)": [1.51]}, "bader_charge_e": -0.62, "work_function_eV": {"clean": 4.63, "with_it": 4.63}, "largest_move_of_a_slab_atom_Å": 0.11, "wavenumbers_cm-1": "500 586 2017", "poses_and_their_eV_above_it_on_the_structures_mesh": [["H to 1 Si", 0.0], ["H to 1 Si", 0.62]], "structure_Å": "H1 0.00 0.00 1.62; Si(s) 0.09 0.01 0.11"}, "run_times": ["a search for a fragment's poses with the learned potential PET-MAD (85 atoms): 98 s on 16 vCPUs (AMD EPYC).", "relaxations with a learned potential, and not DFT (85 atoms): 5 s on one shared H100.", "rev-vdW-DF2 relaxation of a slab, 3 runs (84 to 85 atoms): 26 to 88 s each on 16 vCPUs (AMD EPYC).", "rev-vdW-DF2 single point on a slab, with a search for lower electronic states, 3 runs (84 to 85 atoms): 18 to 306 s each on 16 vCPUs (AMD EPYC).", "r²SCAN+rVV10 single point on a slab, with a search for lower electronic states, 2 runs (84 to 85 atoms): 68 to 131 s each on 16 vCPUs (AMD EPYC).", "optB88-vdW single point on a slab, with a search for lower electronic states, 2 runs (84 to 85 atoms): 23 to 49 s each on 16 vCPUs (AMD EPYC).", "RPBE single point on a slab, with a search for lower electronic states, 2 runs (84 to 85 atoms): 18 to 31 s each on 16 vCPUs (AMD EPYC).", "rev-vdW-DF2 force constants of an adsorbate by finite differences in the DFT code (85 atoms): 86 s on 16 vCPUs (AMD EPYC)."]}